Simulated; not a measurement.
{"formula": "CsSrVF6", "space_group": "Imma", "property": "Bader charges", "method": {"name": "r²SCAN+U (U = 1 eV on V), with Bader's analysis of the density", "program": "our DFT code", "known_error": "In our tests on over 100 crystals, our DFT code's and VASP's mean charges of an element differed by 0.01 e in the median, and by about 0.3 e at most, in perchlorates, where our DFT code's match a calculation with all the electrons."}, "notes": ["Sites are numbered by element in the order of the structure's list, and are given only where an element's atoms differ by 0.05 e or more.", "A Bader charge is not an oxidation state: in a salt it's usually smaller, and in an alloy it also counts how the atoms share the space.", "Our own script averages the atoms' charges, and gives any maximum of the density on a bond between two like atoms of a non-metal or metalloid to those atoms.", "The remaining notes are on the crystal's structure and ground state.", "In our tests on five chlorides and bromides, the gap in r²SCAN with a U was up to 1.5 eV too narrow. We have tested no fluoride, whose gap may be several eV too narrow.", "r²SCAN+U can choose the wrong magnetic order, or give one to a crystal that really has none."], "structure": {"cell": {"a": 7.609, "b": 8.053, "c": 10.357}, "sites": [["Cs", "4e", 0, 0.25, 0.5994], ["Sr", "4a", 0, 0, 0], ["V", "4c", 0.25, 0.25, 0.25], ["F", "4e", 0, 0.25, 0.1874], ["F", "4e", 0, 0.25, 0.8833], ["F", "16j", 0.2216, 0.0819, 0.3787]], "relaxed_in": "r²SCAN+U (U = 1 eV on V)", "starting_structure": "a calculated one from the Alexandria database"}, "values": {"mean_charges_e": {"Cs": 0.94, "Sr": 1.73, "V": 2.11, "F": -0.8}, "charges_of_unlike_sites_e": {"F1": -0.79, "F2": -0.86, "F3": -0.78}, "mean_basin_volumes_Å3": {"Cs": 36.1, "Sr": 17.0, "V": 7.9, "F": 16.1}}, "ground_state": {"method": "r²SCAN+U", "program": "our DFT code", "energy_above_hull_meV_per_atom": 18, "magnetic_order": "antiferromagnetic"}, "run_times": {"this_property": ["Our DFT code, r²SCAN+U single point with Bader charges (18 atoms, 5×5×5 k-mesh, spin-polarised): 67 s on 16 vCPUs (Intel Xeon)."]}}